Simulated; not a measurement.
{"material": "amorphous B₀.₆Y₀.₄O₀.₉₁N₀.₃₉ on 4H-SiC", "family": "amorphous insulators on GaN and silicon carbide", "design": {"channel": "4H-SiC", "host": "B", "guest": "Y", "share": 0.4, "nitrogen": 0.3}, "what": "one periodic stack of amorphous B₀.₆Y₀.₄O₀.₉₁N₀.₃₉ and 4H-SiC(0001), with two interfaces", "formula": "Y20B30C120H24N22O54Si120", "method": "Quenched from the melt with the learned potential PET-MAD, and partly relaxed in r²SCAN with the channel's inner planes held. The barriers use this stack's line-up, HSE06 edges for the channel, and dielectric-dependent PBE0 edges for the vibrating glass. The channel is two mirrored halves, whose backs are capped with hydrogen and face each other across a gap.", "check_against_measurements": {"summary": "Barriers for holes were compared with 18 photoemission values from three groups, mostly of simple oxides on GaN. A change of insulator within one group's values was 0.63 eV off, against 1.03 eV for predicting no change, but among the metal oxides alone it was hardly better than predicting no change. Barriers for electrons failed the same check (1.6 eV off, no better than no change), and oxynitrides, the interface's own dipole and the other properties are unchecked.", "properties": {"barrier for holes": {"bar": "missed, with an error in a change of 0.63 eV, where 0.5 was allowed and predicting no change gives 1.03", "least_change_taken_as_resolved": "0.65 eV"}}, "failed": {"barrier for electrons": "an error in a change of 1.63 eV, against a bar of 0.50 and 1.60 for predicting no change"}}, "known_limit": "Against 12 measured cases on GaN and SiC, ten of this method's conduction edges were within about 0.8 eV, as often high as low. MgO's was about 3 eV too low, and that of an oxide of Al and Ti 1.5 eV too high. So a change in the barrier for electrons between insulators was no better than predicting none.", "caveats": ["By our own rule, a cell is partly crystallised if its cations' strongest Bragg peak is over half a perfect crystal's. Glassy ones have 0.15 to 0.4 of it, and some lie between.", "The hybrid's gaps of these glasses can miss those of real films by about 2 eV either way. Silica's is 9.9 eV against a measured 8.9 (Afanas'ev and Stesmans, 2000), and MgO's barriers on GaN are 2.3 eV for holes and 0.1 for electrons, against a measured 1.2 and 2.8 (Supardan and colleagues, 2019)."], "quench_ps": 13.8, "partly_crystallised": false, "strongest_bragg_peak_of_the_cations": 0.252, "barriers_ev": {"electrons": 1.271, "holes": 1.203}, "r2scan_gap_at_one_k_point_ev": 2.687, "largest_force_left_ev_angstrom": 0.289, "structure_from_learned_potential": {"lattice_angstrom": [[9.228, 5.328, 0.0], [-9.228, 5.328, 0.0], [0.0, 0.0, 45.267]], "sites_fractional": [["Si", 0.0065, 0.5031, 0.6049], ["Si", 0.1605, 0.8253, 0.6035], ["Si", 0.0, 0.0049, 0.6064], ["Si", 0.1727, 0.3365, 0.6072], ["Si", 0.3407, 0.6758, 0.6062], ["Si", 0.337, 0.166, 0.6071], ["Si", 0.5057, 0.5095, 0.6054], ["Si", 0.6688, 0.8341, 0.6033], ["Si", 0.492, 0.9976, 0.6062], ["Si", 0.6714, 0.343, 0.6046], ["Si", 0.8349, 0.6679, 0.6025], ["Si", 0.8414, 0.1822, 0.608], ["C", 0.1716, 0.6664, 0.5906], ["C", 0.3292, 0.9984, 0.5914], ["C", 0.1709, 0.1689, 0.5926], ["C", 0.3373, 0.5064, 0.593], ["C", 0.5027, 0.839, 0.591], ["C", 0.501, 0.3378, 0.5928], ["C", 0.6694, 0.6684, 0.5894], ["C", 0.8346, 0.0085, 0.5927], ["C", 0.6651, 0.1699, 0.5943], ["C", 0.8388, 0.5024, 0.5902], ["C", 0.9994, 0.8371, 0.5914], ["C", 0.0063, 0.3378, 0.5917], ["Si", 0.1679, 0.6661, 0.5493], ["Si", 0.3324, 0.9998, 0.5498], ["Si", 0.1674, 0.1669, 0.5505], ["Si", 0.3337, 0.5013, 0.5504], ["Si", 0.4999, 0.8344, 0.5496], ["Si", 0.4996, 0.334, 0.5502], ["Si", 0.6667, 0.6665, 0.5487], ["Si", 0.8339, 0.0025, 0.5504], ["Si", 0.6664, 0.1668, 0.5507], ["Si", 0.8343, 0.4999, 0.5491], ["Si", 1.0, 0.8347, 0.5495], ["Si", 0.0012, 0.3337, 0.5501], ["C", 0.1667, 0.5, 0.536], ["C", 0.3333, 0.8333, 0.536], ["C", 0.1667, 1.0, 0.536], ["C", 0.3333, 0.3333, 0.536], ["C", 0.5, 0.6667, 0.536], ["C", 0.5, 0.1667, 0.536], ["C", 0.6667, 0.5, 0.536], ["C", 0.8333, 0.8333, 0.536], ["C", 0.6667, 1.0, 0.536], ["C", 0.8333, 0.3333, 0.536], ["C", 0.0, 0.6667, 0.536], ["C", 0.0, 0.1667, 0.536], ["Si", 0.1667, 0.5, 0.4941], ["Si", 0.3333, 0.8333, 0.4941], ["Si", 0.1667, 1.0, 0.4941], ["Si", 0.3333, 0.3333, 0.4941], ["Si", 0.5, 0.6667, 0.4941], ["Si", 0.5, 0.1667, 0.4941], ["Si", 0.6667, 0.5, 0.4941], ["Si", 0.8333, 0.8333, 0.4941], ["Si", 0.6667, 1.0, 0.4941], ["Si", 0.8333, 0.3333, 0.4941], ["Si", 0.0, 0.6667, 0.4941], ["Si", 0.0, 0.1667, 0.4941], ["C", 0.1667, 0.6667, 0.4802], ["C", 0.3333, 0.0, 0.4802], ["C", 0.1667, 0.1667, 0.4802], ["C", 0.3333, 0.5, 0.4802], ["C", 0.5, 0.8333, 0.4802], ["C", 0.5, 0.3333, 0.4802], ["C", 0.6667, 0.6667, 0.4802], ["C", 0.8333, 0.0, 0.4802], ["C", 0.6667, 0.1667, 0.4802], ["C", 0.8333, 0.5, 0.4802], ["C", 0.0, 0.8333, 0.4802], ["C", 0.0, 0.3333, 0.4802], ["Si", 0.1667, 0.6667, 0.4385], ["Si", 0.3333, 0.0, 0.4385], ["Si", 0.1667, 0.1667, 0.4385], ["Si", 0.3333, 0.5, 0.4385], ["Si", 0.5, 0.8333, 0.4385], ["Si", 0.5, 0.3333, 0.4385], ["Si", 0.6667, 0.6667, 0.4385], ["Si", 0.8333, 0.0, 0.4385], ["Si", 0.6667, 0.1667, 0.4385], ["Si", 0.8333, 0.5, 0.4385], ["Si", 0.0, 0.8333, 0.4385], ["Si", 0.0, 0.3333, 0.4385], ["C", 1.0, 0.5, 0.4247], ["C", 0.1667, 0.8333, 0.4247], ["C", 0.0, 0.0, 0.4247], ["C", 0.1667, 0.3333, 0.4247], ["C", 0.3333, 0.6667, 0.4247], ["C", 0.3333, 0.1667, 0.4247], ["C", 0.5, 0.5, 0.4247], ["C", 0.6667, 0.8333, 0.4247], ["C", 0.5, 1.0, 0.4247], ["C", 0.6667, 0.3333, 0.4247], ["C", 0.8333, 0.6667, 0.4247], ["C", 0.8333, 0.1667, 0.4247], ["Si", 1.0, 0.5, 0.3829], ["Si", 0.1667, 0.8333, 0.3829], ["Si", 0.0, 0.0, 0.3829], ["Si", 0.1667, 0.3333, 0.3829], ["Si", 0.3333, 0.6667, 0.3829], ["Si", 0.3333, 0.1667, 0.3829], ["Si", 0.5, 0.5, 0.3829], ["Si", 0.6667, 0.8333, 0.3829], ["Si", 0.5, 1.0, 0.3829], ["Si", 0.6667, 0.3333, 0.3829], ["Si", 0.8333, 0.6667, 0.3829], ["Si", 0.8333, 0.1667, 0.3829], ["C", 0.1667, 0.6667, 0.369], ["C", 0.3333, 0.0, 0.369], ["C", 0.1667, 0.1667, 0.369], ["C", 0.3333, 0.5, 0.369], ["C", 0.5, 0.8333, 0.369], ["C", 0.5, 0.3333, 0.369], ["C", 0.6667, 0.6667, 0.369], ["C", 0.8333, 0.0, 0.369], ["C", 0.6667, 0.1667, 0.369], ["C", 0.8333, 0.5, 0.369], ["C", 0.0, 0.8333, 0.369], ["C", 0.0, 0.3333, 0.369], ["H", 0.1667, 0.6667, 0.3453], ["H", 0.3333, 0.0, 0.3453], ["H", 0.1667, 0.1667, 0.3453], ["H", 0.3333, 0.5, 0.3453], ["H", 0.5, 0.8333, 0.3453], ["H", 0.5, 0.3333, 0.3453], ["H", 0.6667, 0.6667, 0.3453], ["H", 0.8333, 0.0, 0.3453], ["H", 0.6667, 0.1667, 0.3453], ["H", 0.8333, 0.5, 0.3453], ["H", 0.0, 0.8333, 0.3453], ["H", 0.0, 0.3333, 0.3453], ["Si", 0.0031, 0.5086, 0.0014], ["Si", 0.1623, 0.8318, 0.0025], ["Si", 0.9967, 0.0007, 0.9996], ["Si", 0.1678, 0.337, 0.0], ["Si", 0.3341, 0.6699, 0.9995], ["Si", 0.3364, 0.1661, 0.0004], ["Si", 0.5061, 0.5023, 0.9984], ["Si", 0.6626, 0.8353, 0.9982], ["Si", 0.4957, 0.0034, 0.0023], ["Si", 0.6686, 0.3441, 0.9987], ["Si", 0.8289, 0.668, 0.0011], ["Si", 0.8312, 0.1697, 0.0011], ["C", 0.169, 0.6691, 0.0154], ["C", 0.3289, 0.9989, 0.0156], ["C", 0.1665, 0.168, 0.0128], ["C", 0.3368, 0.5029, 0.0124], ["C", 0.4997, 0.837, 0.0135], ["C", 0.5004, 0.3355, 0.014], ["C", 0.6647, 0.6711, 0.0141], ["C", 0.8309, 0.0012, 0.0133], ["C", 0.6649, 0.1729, 0.0132], ["C", 0.8352, 0.5044, 0.0144], ["C", 0.9966, 0.8352, 0.014], ["C", 0.0007, 0.3381, 0.0134], ["Si", 0.1674, 0.667, 0.0564], ["Si", 0.3325, 0.9997, 0.0565], ["Si", 0.1668, 0.167, 0.0552], ["Si", 0.3346, 0.5005, 0.055], ["Si", 0.5001, 0.8335, 0.0555], ["Si", 0.5003, 0.334, 0.0554], ["Si", 0.6659, 0.6675, 0.0555], ["Si", 0.8326, 0.9995, 0.0554], ["Si", 0.6663, 0.1684, 0.0555], ["Si", 0.8334, 0.5005, 0.0559], ["Si", 0.999, 0.8337, 0.0559], ["Si", 0.0003, 0.3344, 0.0556], ["C", 0.1667, 0.5, 0.0694], ["C", 0.3333, 0.8333, 0.0694], ["C", 0.1667, 1.0, 0.0694], ["C", 0.3333, 0.3333, 0.0694], ["C", 0.5, 0.6667, 0.0694], ["C", 0.5, 0.1667, 0.0694], ["C", 0.6667, 0.5, 0.0694], ["C", 0.8333, 0.8333, 0.0694], ["C", 0.6667, 1.0, 0.0694], ["C", 0.8333, 0.3333, 0.0694], ["C", 0.0, 0.6667, 0.0694], ["C", 0.0, 0.1667, 0.0694], ["Si", 0.1667, 0.5, 0.1112], ["Si", 0.3333, 0.8333, 0.1112], ["Si", 0.1667, 1.0, 0.1112], ["Si", 0.3333, 0.3333, 0.1112], ["Si", 0.5, 0.6667, 0.1112], ["Si", 0.5, 0.1667, 0.1112], ["Si", 0.6667, 0.5, 0.1112], ["Si", 0.8333, 0.8333, 0.1112], ["Si", 0.6667, 1.0, 0.1112], ["Si", 0.8333, 0.3333, 0.1112], ["Si", 0.0, 0.6667, 0.1112], ["Si", 0.0, 0.1667, 0.1112], ["C", 0.1667, 0.6667, 0.1252], ["C", 0.3333, 0.0, 0.1252], ["C", 0.1667, 0.1667, 0.1252], ["C", 0.3333, 0.5, 0.1252], ["C", 0.5, 0.8333, 0.1252], ["C", 0.5, 0.3333, 0.1252], ["C", 0.6667, 0.6667, 0.1252], ["C", 0.8333, 0.0, 0.1252], ["C", 0.6667, 0.1667, 0.1252], ["C", 0.8333, 0.5, 0.1252], ["C", 0.0, 0.8333, 0.1252], ["C", 0.0, 0.3333, 0.1252], ["Si", 0.1667, 0.6667, 0.1669], ["Si", 0.3333, 0.0, 0.1669], ["Si", 0.1667, 0.1667, 0.1669], ["Si", 0.3333, 0.5, 0.1669], ["Si", 0.5, 0.8333, 0.1669], ["Si", 0.5, 0.3333, 0.1669], ["Si", 0.6667, 0.6667, 0.1669], ["Si", 0.8333, 0.0, 0.1669], ["Si", 0.6667, 0.1667, 0.1669], ["Si", 0.8333, 0.5, 0.1669], ["Si", 0.0, 0.8333, 0.1669], ["Si", 0.0, 0.3333, 0.1669], ["C", 1.0, 0.5, 0.1807], ["C", 0.1667, 0.8333, 0.1807], ["C", 0.0, 0.0, 0.1807], ["C", 0.1667, 0.3333, 0.1807], ["C", 0.3333, 0.6667, 0.1807], ["C", 0.3333, 0.1667, 0.1807], ["C", 0.5, 0.5, 0.1807], ["C", 0.6667, 0.8333, 0.1807], ["C", 0.5, 1.0, 0.1807], ["C", 0.6667, 0.3333, 0.1807], ["C", 0.8333, 0.6667, 0.1807], ["C", 0.8333, 0.1667, 0.1807], ["Si", 1.0, 0.5, 0.2225], ["Si", 0.1667, 0.8333, 0.2225], ["Si", 0.0, 0.0, 0.2225], ["Si", 0.1667, 0.3333, 0.2225], ["Si", 0.3333, 0.6667, 0.2225], ["Si", 0.3333, 0.1667, 0.2225], ["Si", 0.5, 0.5, 0.2225], ["Si", 0.6667, 0.8333, 0.2225], ["Si", 0.5, 1.0, 0.2225], ["Si", 0.6667, 0.3333, 0.2225], ["Si", 0.8333, 0.6667, 0.2225], ["Si", 0.8333, 0.1667, 0.2225], ["C", 0.1667, 0.6667, 0.2364], ["C", 0.3333, 0.0, 0.2364], ["C", 0.1667, 0.1667, 0.2364], ["C", 0.3333, 0.5, 0.2364], ["C", 0.5, 0.8333, 0.2364], ["C", 0.5, 0.3333, 0.2364], ["C", 0.6667, 0.6667, 0.2364], ["C", 0.8333, 0.0, 0.2364], ["C", 0.6667, 0.1667, 0.2364], ["C", 0.8333, 0.5, 0.2364], ["C", 0.0, 0.8333, 0.2364], ["C", 0.0, 0.3333, 0.2364], ["H", 0.1667, 0.6667, 0.2601], ["H", 0.3333, 0.0, 0.2601], ["H", 0.1667, 0.1667, 0.2601], ["H", 0.3333, 0.5, 0.2601], ["H", 0.5, 0.8333, 0.2601], ["H", 0.5, 0.3333, 0.2601], ["H", 0.6667, 0.6667, 0.2601], ["H", 0.8333, 0.0, 0.2601], ["H", 0.6667, 0.1667, 0.2601], ["H", 0.8333, 0.5, 0.2601], ["H", 0.0, 0.8333, 0.2601], ["H", 0.0, 0.3333, 0.2601], ["N", 0.8111, 0.9331, 0.8853], ["B", 0.4441, 0.1295, 0.8639], ["Y", 0.1599, 0.1709, 0.6731], ["O", 0.1288, 0.335, 0.7109], ["B", 0.6075, 0.1211, 0.7884], ["O", 0.3297, 0.6738, 0.9636], ["N", 0.4647, 0.7038, 0.8474], ["Y", 0.3368, 0.0599, 0.7407], ["O", 0.025, 0.291, 0.8533], ["N", 0.01, 0.5077, 0.6439], ["N", 0.8268, 0.5295, 0.8735], ["O", 0.0572, 0.7388, 0.8537], ["O", 0.9917, 0.0094, 0.6424], ["B", 0.5134, 0.5998, 0.8523], ["B", 0.3633, 0.4768, 0.8931], ["Y", 0.4697, 0.8443, 0.768], ["B", 0.9402, 0.3631, 0.6585], ["O", 0.4667, 0.0601, 0.7791], ["B", 0.8163, 0.5924, 0.9011], ["Y", 0.5411, 0.288, 0.6831], ["N", 0.6799, 0.2432, 0.809], ["B", 0.4111, 0.7629, 0.8649], ["O", 0.3754, 0.8382, 0.881], ["O", 0.028, 0.5422, 0.9644], ["O", 0.8501, 0.8547, 0.7885], ["O", 0.0449, 0.5141, 0.8663], ["O", 0.6746, 0.0452, 0.8395], ["B", 0.1074, 0.6822, 0.9516], ["O", 0.7358, 0.5384, 0.7935], ["N", 0.0735, 0.4695, 0.8135], ["B", 0.205, 0.3968, 0.7373], ["B", 0.9749, 0.5974, 0.8633], ["B", 0.112, 0.6115, 0.799], ["O", 0.8072, 0.653, 0.9651], ["O", 0.5284, 0.5371, 0.6421], ["O", 0.8284, 0.1727, 0.9658], ["N", 0.6613, 0.8101, 0.6401], ["N", 0.2687, 0.2816, 0.8095], ["N", 0.4419, 0.9651, 0.6445], ["B", 0.9525, 0.9739, 0.8767], ["B", 0.6013, 0.6767, 0.6548], ["B", 0.5671, 0.7696, 0.7033], ["N", 0.1642, 0.0459, 0.7753], ["O", 0.8878, 0.2194, 0.7324], ["O", 0.6817, 0.3833, 0.9632], ["B", 0.4908, 0.9605, 0.7056], ["Y", 0.6567, 0.4354, 0.8386], ["B", 0.9805, 0.3, 0.7117], ["Y", 0.4699, 0.8458, 0.9307], ["N", 0.7332, 0.522, 0.6852], ["O", 0.9296, 0.2691, 0.9195], ["N", 0.8614, 0.2194, 0.6459], ["Y", 0.9522, 0.9248, 0.7412], ["N", 0.5854, 0.1956, 0.8606], ["O", 0.166, 0.3364, 0.9637], ["O", 0.2444, 0.3424, 0.9038], ["Y", 0.0318, 0.859, 0.8115], ["Y", 0.6173, 0.6008, 0.7592], ["O", 0.1436, 0.8078, 0.9662], ["O", 0.1324, 0.78, 0.6385], ["B", 0.7203, 0.6397, 0.7002], ["O", 0.546, 0.1064, 0.7029], ["O", 0.3788, 0.5972, 0.9074], ["O", 0.2562, 0.6976, 0.7909], ["O", 0.002, 0.9925, 0.8474], ["Y", 0.1779, 0.1679, 0.9379], ["O", 0.8263, 0.6484, 0.6388], ["B", 0.6756, 0.5102, 0.952], ["Y", 0.8993, 0.2884, 0.778], ["Y", 0.9179, 0.5675, 0.7177], ["B", 0.219, 0.1681, 0.7915], ["O", 0.941, 0.3709, 0.6905], ["N", 0.5231, 0.8647, 0.6865], ["O", 0.8491, 0.4472, 0.7608], ["N", 0.6231, 0.6882, 0.6874], ["O", 0.3662, 0.706, 0.6433], ["O", 0.0689, 0.0207, 0.8984], ["B", 0.0839, 0.658, 0.6568], ["Y", 0.8227, 0.8323, 0.9313], ["O", 0.3933, 0.8933, 0.728], ["Y", 0.8077, 0.1397, 0.8799], ["O", 0.653, 0.8358, 0.9616], ["O", 0.3079, 0.0811, 0.8643], ["O", 0.6942, 0.5347, 0.9199], ["O", 0.9609, 0.034, 0.7009], ["B", 0.3475, 0.0175, 0.656], ["N", 0.3516, 0.4337, 0.744], ["N", 0.4265, 0.4609, 0.8662], ["O", 0.3598, 0.9988, 0.9226], ["O", 0.5413, 0.5051, 0.9629], ["O", 0.6488, 0.6402, 0.8415], ["O", 0.2652, 0.9659, 0.6826], ["O", 0.6866, 0.3817, 0.6415], ["O", 0.9303, 0.728, 0.9094], ["B", 0.1607, 0.8378, 0.697], ["O", 0.9897, 0.9946, 0.9629], ["O", 0.3314, 0.236, 0.7095], ["O", 0.6824, 0.0498, 0.78], ["N", 0.0036, 0.651, 0.7925], ["O", 0.5265, 0.6949, 0.7901], ["O", 0.1219, 0.871, 0.7243], ["O", 0.1304, 0.4196, 0.7592], ["B", 0.4454, 0.8382, 0.6575], ["Y", 0.203, 0.2332, 0.8569], ["Y", 0.297, 0.5029, 0.7951], ["B", 0.861, 0.5452, 0.7829], ["B", 0.3907, 0.0557, 0.9502], ["Y", 0.702, 0.8554, 0.8233], ["O", 0.1532, 0.6855, 0.9235], ["B", 0.049, 0.4264, 0.8437], ["Y", 0.1515, 0.4747, 0.9281], ["O", 0.5438, 0.3776, 0.7344], ["O", 0.6875, 0.0709, 0.9222], ["Y", 0.7987, 0.0003, 0.6685], ["O", 0.4739, 0.0038, 0.9659], ["O", 0.1844, 0.3333, 0.6427], ["O", 0.5751, 0.7765, 0.7331], ["B", 0.4071, 0.3542, 0.7295], ["B", 0.6455, 0.1561, 0.835], ["N", 0.3412, 0.1441, 0.9631], ["B", 0.8112, 0.1726, 0.9364], ["B", 0.7538, 0.5233, 0.6542], ["N", 0.1007, 0.6937, 0.6874], ["N", 0.8, 0.6943, 0.7269], ["Y", 0.1657, 0.8629, 0.8941], ["N", 0.3493, 0.1475, 0.6456]]}, "structure_after_r2scan": {"lattice_angstrom": [[9.228, 5.328, 0.0], [-9.228, 5.328, 0.0], [0.0, 0.0, 45.267]], "sites_fractional": [["Si", 0.0029, 0.4969, 0.6047], ["Si", 0.157, 0.8193, 0.6037], ["Si", 0.9981, 0.0001, 0.6059], ["Si", 0.1709, 0.3317, 0.6072], ["Si", 0.3379, 0.6708, 0.6057], ["Si", 0.3349, 0.161, 0.6072], ["Si", 0.5028, 0.5047, 0.605], ["Si", 0.6661, 0.8294, 0.6033], ["Si", 0.4898, 0.9933, 0.6062], ["Si", 0.6685, 0.3382, 0.6044], ["Si", 0.8317, 0.6629, 0.6027], ["Si", 0.8388, 0.1764, 0.6077], ["C", 0.1689, 0.6617, 0.5904], ["C", 0.3266, 0.9934, 0.5914], ["C", 0.1692, 0.1647, 0.5925], ["C", 0.3348, 0.5019, 0.5927], ["C", 0.5006, 0.8351, 0.5909], ["C", 0.4987, 0.3335, 0.5927], ["C", 0.6674, 0.6645, 0.5893], ["C", 0.8326, 0.0037, 0.5925], ["C", 0.6632, 0.1658, 0.5942], ["C", 0.8362, 0.4983, 0.5902], ["C", 0.9971, 0.8325, 0.5914], ["C", 0.0043, 0.333, 0.5915], ["Si", 0.1675, 0.6653, 0.5493], ["Si", 0.3317, 0.9987, 0.5499], ["Si", 0.1673, 0.1662, 0.5505], ["Si", 0.3331, 0.5004, 0.5503], ["Si", 0.4996, 0.8339, 0.5496], ["Si", 0.4991, 0.3333, 0.5502], ["Si", 0.6666, 0.666, 0.5488], ["Si", 0.8334, 0.0016, 0.5503], ["Si", 0.6659, 0.166, 0.5507], ["Si", 0.8339, 0.4994, 0.5491], ["Si", 0.9995, 0.8338, 0.5496], ["Si", 0.001, 0.333, 0.5501], ["C", 0.1667, 0.5, 0.536], ["C", 0.3333, 0.8333, 0.536], ["C", 0.1667, 1.0, 0.536], ["C", 0.3333, 0.3333, 0.536], ["C", 0.5, 0.6667, 0.536], ["C", 0.5, 0.1667, 0.536], ["C", 0.6667, 0.5, 0.536], ["C", 0.8333, 0.8333, 0.536], ["C", 0.6667, 1.0, 0.536], ["C", 0.8333, 0.3333, 0.536], ["C", 0.0, 0.6667, 0.536], ["C", 0.0, 0.1667, 0.536], ["Si", 0.1667, 0.5, 0.4941], ["Si", 0.3333, 0.8333, 0.4941], ["Si", 0.1667, 1.0, 0.4941], ["Si", 0.3333, 0.3333, 0.4941], ["Si", 0.5, 0.6667, 0.4941], ["Si", 0.5, 0.1667, 0.4941], ["Si", 0.6667, 0.5, 0.4941], ["Si", 0.8333, 0.8333, 0.4941], ["Si", 0.6667, 1.0, 0.4941], ["Si", 0.8333, 0.3333, 0.4941], ["Si", 0.0, 0.6667, 0.4941], ["Si", 0.0, 0.1667, 0.4941], ["C", 0.1667, 0.6667, 0.4802], ["C", 0.3333, 0.0, 0.4802], ["C", 0.1667, 0.1667, 0.4802], ["C", 0.3333, 0.5, 0.4802], ["C", 0.5, 0.8333, 0.4802], ["C", 0.5, 0.3333, 0.4802], ["C", 0.6667, 0.6667, 0.4802], ["C", 0.8333, 0.0, 0.4802], ["C", 0.6667, 0.1667, 0.4802], ["C", 0.8333, 0.5, 0.4802], ["C", 0.0, 0.8333, 0.4802], ["C", 0.0, 0.3333, 0.4802], ["Si", 0.1667, 0.6667, 0.4385], ["Si", 0.3333, 0.0, 0.4385], ["Si", 0.1667, 0.1667, 0.4385], ["Si", 0.3333, 0.5, 0.4385], ["Si", 0.5, 0.8333, 0.4385], ["Si", 0.5, 0.3333, 0.4385], ["Si", 0.6667, 0.6667, 0.4385], ["Si", 0.8333, 0.0, 0.4385], ["Si", 0.6667, 0.1667, 0.4385], ["Si", 0.8333, 0.5, 0.4385], ["Si", 0.0, 0.8333, 0.4385], ["Si", 0.0, 0.3333, 0.4385], ["C", 1.0, 0.5, 0.4247], ["C", 0.1667, 0.8333, 0.4247], ["C", 0.0, 0.0, 0.4247], ["C", 0.1667, 0.3333, 0.4247], ["C", 0.3333, 0.6667, 0.4247], ["C", 0.3333, 0.1667, 0.4247], ["C", 0.5, 0.5, 0.4247], ["C", 0.6667, 0.8333, 0.4247], ["C", 0.5, 1.0, 0.4247], ["C", 0.6667, 0.3333, 0.4247], ["C", 0.8333, 0.6667, 0.4247], ["C", 0.8333, 0.1667, 0.4247], ["Si", 1.0, 0.5, 0.3829], ["Si", 0.1667, 0.8333, 0.3829], ["Si", 0.0, 0.0, 0.3829], ["Si", 0.1667, 0.3333, 0.3829], ["Si", 0.3333, 0.6667, 0.3829], ["Si", 0.3333, 0.1667, 0.3829], ["Si", 0.5, 0.5, 0.3829], ["Si", 0.6667, 0.8333, 0.3829], ["Si", 0.5, 1.0, 0.3829], ["Si", 0.6667, 0.3333, 0.3829], ["Si", 0.8333, 0.6667, 0.3829], ["Si", 0.8333, 0.1667, 0.3829], ["C", 0.1667, 0.6667, 0.369], ["C", 0.3333, 0.0, 0.369], ["C", 0.1667, 0.1667, 0.369], ["C", 0.3333, 0.5, 0.369], ["C", 0.5, 0.8333, 0.369], ["C", 0.5, 0.3333, 0.369], ["C", 0.6667, 0.6667, 0.369], ["C", 0.8333, 0.0, 0.369], ["C", 0.6667, 0.1667, 0.369], ["C", 0.8333, 0.5, 0.369], ["C", 0.0, 0.8333, 0.369], ["C", 0.0, 0.3333, 0.369], ["H", 0.1667, 0.6667, 0.3453], ["H", 0.3333, 0.0, 0.3453], ["H", 0.1667, 0.1667, 0.3453], ["H", 0.3333, 0.5, 0.3453], ["H", 0.5, 0.8333, 0.3453], ["H", 0.5, 0.3333, 0.3453], ["H", 0.6667, 0.6667, 0.3453], ["H", 0.8333, 0.0, 0.3453], ["H", 0.6667, 0.1667, 0.3453], ["H", 0.8333, 0.5, 0.3453], ["H", 0.0, 0.8333, 0.3453], ["H", 0.0, 0.3333, 0.3453], ["Si", 0.0026, 0.5038, 0.0018], ["Si", 0.1614, 0.8275, 0.0017], ["Si", 0.9965, 0.9983, 0.9994], ["Si", 0.1689, 0.3345, 1.0], ["Si", 0.3349, 0.668, 0.9985], ["Si", 0.336, 0.1644, 0.0002], ["Si", 0.5058, 0.501, 0.9986], ["Si", 0.6644, 0.834, 0.9982], ["Si", 0.4975, 0.0041, 0.0026], ["Si", 0.6684, 0.342, 0.9987], ["Si", 0.8295, 0.6656, 0.0012], ["Si", 0.8323, 0.1691, 0.0013], ["C", 0.1696, 0.6667, 0.015], ["C", 0.3284, 0.996, 0.0152], ["C", 0.1663, 0.1657, 0.0128], ["C", 0.337, 0.5019, 0.0123], ["C", 0.5, 0.8359, 0.013], ["C", 0.5002, 0.3337, 0.014], ["C", 0.6656, 0.6696, 0.0142], ["C", 0.8316, 0.0005, 0.0132], ["C", 0.6664, 0.1721, 0.0136], ["C", 0.8354, 0.5021, 0.0144], ["C", 0.9975, 0.8333, 0.0138], ["C", 0.0017, 0.3355, 0.0138], ["Si", 0.1678, 0.6667, 0.0561], ["Si", 0.332, 0.9989, 0.0562], ["Si", 0.1666, 0.1664, 0.0552], ["Si", 0.3346, 0.5005, 0.0549], ["Si", 0.4999, 0.8331, 0.0552], ["Si", 0.5001, 0.3335, 0.0554], ["Si", 0.666, 0.6673, 0.0555], ["Si", 0.8327, 0.9994, 0.0553], ["Si", 0.6665, 0.1685, 0.0556], ["Si", 0.8333, 0.5, 0.0558], ["Si", 0.9992, 0.8333, 0.0557], ["Si", 0.0006, 0.3339, 0.0557], ["C", 0.1667, 0.5, 0.0694], ["C", 0.3333, 0.8333, 0.0694], ["C", 0.1667, 1.0, 0.0694], ["C", 0.3333, 0.3333, 0.0694], ["C", 0.5, 0.6667, 0.0694], ["C", 0.5, 0.1667, 0.0694], ["C", 0.6667, 0.5, 0.0694], ["C", 0.8333, 0.8333, 0.0694], ["C", 0.6667, 1.0, 0.0694], ["C", 0.8333, 0.3333, 0.0694], ["C", 0.0, 0.6667, 0.0694], ["C", 0.0, 0.1667, 0.0694], ["Si", 0.1667, 0.5, 0.1112], ["Si", 0.3333, 0.8333, 0.1112], ["Si", 0.1667, 1.0, 0.1112], ["Si", 0.3333, 0.3333, 0.1112], ["Si", 0.5, 0.6667, 0.1112], ["Si", 0.5, 0.1667, 0.1112], ["Si", 0.6667, 0.5, 0.1112], ["Si", 0.8333, 0.8333, 0.1112], ["Si", 0.6667, 1.0, 0.1112], ["Si", 0.8333, 0.3333, 0.1112], ["Si", 0.0, 0.6667, 0.1112], ["Si", 0.0, 0.1667, 0.1112], ["C", 0.1667, 0.6667, 0.1252], ["C", 0.3333, 0.0, 0.1252], ["C", 0.1667, 0.1667, 0.1252], ["C", 0.3333, 0.5, 0.1252], ["C", 0.5, 0.8333, 0.1252], ["C", 0.5, 0.3333, 0.1252], ["C", 0.6667, 0.6667, 0.1252], ["C", 0.8333, 0.0, 0.1252], ["C", 0.6667, 0.1667, 0.1252], ["C", 0.8333, 0.5, 0.1252], ["C", 0.0, 0.8333, 0.1252], ["C", 0.0, 0.3333, 0.1252], ["Si", 0.1667, 0.6667, 0.1669], ["Si", 0.3333, 0.0, 0.1669], ["Si", 0.1667, 0.1667, 0.1669], ["Si", 0.3333, 0.5, 0.1669], ["Si", 0.5, 0.8333, 0.1669], ["Si", 0.5, 0.3333, 0.1669], ["Si", 0.6667, 0.6667, 0.1669], ["Si", 0.8333, 0.0, 0.1669], ["Si", 0.6667, 0.1667, 0.1669], ["Si", 0.8333, 0.5, 0.1669], ["Si", 0.0, 0.8333, 0.1669], ["Si", 0.0, 0.3333, 0.1669], ["C", 1.0, 0.5, 0.1807], ["C", 0.1667, 0.8333, 0.1807], ["C", 0.0, 0.0, 0.1807], ["C", 0.1667, 0.3333, 0.1807], ["C", 0.3333, 0.6667, 0.1807], ["C", 0.3333, 0.1667, 0.1807], ["C", 0.5, 0.5, 0.1807], ["C", 0.6667, 0.8333, 0.1807], ["C", 0.5, 1.0, 0.1807], ["C", 0.6667, 0.3333, 0.1807], ["C", 0.8333, 0.6667, 0.1807], ["C", 0.8333, 0.1667, 0.1807], ["Si", 1.0, 0.5, 0.2225], ["Si", 0.1667, 0.8333, 0.2225], ["Si", 0.0, 0.0, 0.2225], ["Si", 0.1667, 0.3333, 0.2225], ["Si", 0.3333, 0.6667, 0.2225], ["Si", 0.3333, 0.1667, 0.2225], ["Si", 0.5, 0.5, 0.2225], ["Si", 0.6667, 0.8333, 0.2225], ["Si", 0.5, 1.0, 0.2225], ["Si", 0.6667, 0.3333, 0.2225], ["Si", 0.8333, 0.6667, 0.2225], ["Si", 0.8333, 0.1667, 0.2225], ["C", 0.1667, 0.6667, 0.2364], ["C", 0.3333, 0.0, 0.2364], ["C", 0.1667, 0.1667, 0.2364], ["C", 0.3333, 0.5, 0.2364], ["C", 0.5, 0.8333, 0.2364], ["C", 0.5, 0.3333, 0.2364], ["C", 0.6667, 0.6667, 0.2364], ["C", 0.8333, 0.0, 0.2364], ["C", 0.6667, 0.1667, 0.2364], ["C", 0.8333, 0.5, 0.2364], ["C", 0.0, 0.8333, 0.2364], ["C", 0.0, 0.3333, 0.2364], ["H", 0.1667, 0.6667, 0.2601], ["H", 0.3333, 0.0, 0.2601], ["H", 0.1667, 0.1667, 0.2601], ["H", 0.3333, 0.5, 0.2601], ["H", 0.5, 0.8333, 0.2601], ["H", 0.5, 0.3333, 0.2601], ["H", 0.6667, 0.6667, 0.2601], ["H", 0.8333, 0.0, 0.2601], ["H", 0.6667, 0.1667, 0.2601], ["H", 0.8333, 0.5, 0.2601], ["H", 0.0, 0.8333, 0.2601], ["H", 0.0, 0.3333, 0.2601], ["N", 0.8317, 0.9328, 0.8854], ["B", 0.4752, 0.0971, 0.8641], ["Y", 0.1563, 0.1602, 0.6727], ["O", 0.1092, 0.313, 0.7117], ["B", 0.5679, 0.0767, 0.7884], ["O", 0.3343, 0.6723, 0.9621], ["N", 0.4927, 0.7085, 0.8529], ["Y", 0.3181, 0.034, 0.7397], ["O", 0.0618, 0.277, 0.8541], ["N", 0.0041, 0.4959, 0.6436], ["N", 0.8042, 0.5083, 0.8734], ["O", 0.0531, 0.6898, 0.8548], ["O", 0.9891, 0.0028, 0.6419], ["B", 0.5265, 0.5938, 0.8511], ["B", 0.3592, 0.4517, 0.8874], ["Y", 0.433, 0.7991, 0.7662], ["B", 0.9345, 0.3521, 0.6586], ["O", 0.4285, 0.0129, 0.7785], ["B", 0.8072, 0.5826, 0.9001], ["Y", 0.5394, 0.2767, 0.6844], ["N", 0.6389, 0.2023, 0.8073], ["B", 0.4089, 0.7041, 0.8767], ["O", 0.3822, 0.8079, 0.8873], ["O", 0.0255, 0.5286, 0.9648], ["O", 0.8271, 0.8216, 0.7868], ["O", 0.9877, 0.4416, 0.8661], ["O", 0.765, 0.087, 0.8313], ["B", 0.0975, 0.6663, 0.9512], ["O", 0.715, 0.4977, 0.7915], ["N", 0.0585, 0.4334, 0.8141], ["B", 0.179, 0.3504, 0.7394], ["B", 0.9495, 0.5531, 0.8637], ["B", 0.0878, 0.5666, 0.7985], ["O", 0.8079, 0.6489, 0.9651], ["O", 0.5249, 0.531, 0.6416], ["O", 0.8298, 0.1806, 0.966], ["N", 0.6569, 0.804, 0.6399], ["N", 0.2852, 0.2473, 0.8097], ["N", 0.4386, 0.9576, 0.6446], ["B", 0.9674, 0.9579, 0.8765], ["B", 0.5987, 0.6695, 0.6543], ["B", 0.5584, 0.754, 0.7028], ["N", 0.1428, 0.0106, 0.7758], ["O", 0.8615, 0.1864, 0.7305], ["O", 0.6781, 0.3803, 0.9631], ["B", 0.4781, 0.9413, 0.7057], ["Y", 0.6342, 0.4092, 0.8371], ["B", 0.961, 0.2773, 0.7116], ["Y", 0.4892, 0.8687, 0.9324], ["N", 0.7305, 0.5115, 0.685], ["O", 0.9524, 0.2548, 0.9205], ["N", 0.8587, 0.2089, 0.6458], ["Y", 0.9418, 0.9058, 0.7407], ["N", 0.6161, 0.1496, 0.8617], ["O", 0.1718, 0.3321, 0.9637], ["O", 0.2619, 0.3308, 0.903], ["Y", 0.0029, 0.8158, 0.811], ["Y", 0.6129, 0.5903, 0.7603], ["O", 0.1379, 0.7949, 0.9653], ["O", 0.1239, 0.7676, 0.6383], ["B", 0.7146, 0.6267, 0.7], ["O", 0.5311, 0.0879, 0.7048], ["O", 0.3543, 0.5773, 0.8963], ["O", 0.2257, 0.643, 0.7866], ["O", 0.0181, 0.9611, 0.8477], ["Y", 0.1739, 0.1568, 0.9371], ["O", 0.8196, 0.6395, 0.6389], ["B", 0.6719, 0.5071, 0.9521], ["Y", 0.8639, 0.2365, 0.7778], ["Y", 0.9135, 0.5559, 0.7184], ["B", 0.2142, 0.1308, 0.7924], ["O", 0.9295, 0.357, 0.6908], ["N", 0.5163, 0.8517, 0.6863], ["O", 0.8379, 0.4123, 0.7595], ["N", 0.6206, 0.6789, 0.6868], ["O", 0.3622, 0.6982, 0.6427], ["O", 0.0896, 0.0104, 0.8972], ["B", 0.0777, 0.6446, 0.6564], ["Y", 0.8245, 0.8213, 0.9311], ["O", 0.3718, 0.8658, 0.7261], ["Y", 0.8315, 0.1392, 0.879], ["O", 0.6584, 0.8354, 0.9617], ["O", 0.3413, 0.0604, 0.8635], ["O", 0.6887, 0.5366, 0.9201], ["O", 0.9584, 0.0167, 0.7004], ["B", 0.3421, 0.008, 0.6559], ["N", 0.3305, 0.4062, 0.7448], ["N", 0.4354, 0.445, 0.8624], ["O", 0.3562, 0.9902, 0.9234], ["O", 0.5396, 0.5049, 0.963], ["O", 0.6543, 0.6266, 0.837], ["O", 0.254, 0.9522, 0.682], ["O", 0.6817, 0.3722, 0.6413], ["O", 0.9268, 0.717, 0.9069], ["B", 0.1521, 0.8216, 0.6961], ["O", 0.9872, 0.9887, 0.9627], ["O", 0.324, 0.2179, 0.7101], ["O", 0.6424, 0.0013, 0.7804], ["N", 0.9802, 0.6086, 0.7932], ["O", 0.5002, 0.663, 0.7909], ["O", 0.1074, 0.8491, 0.7234], ["O", 0.096, 0.3365, 0.7634], ["B", 0.442, 0.8295, 0.6571], ["Y", 0.2182, 0.1975, 0.8568], ["Y", 0.2767, 0.4548, 0.7958], ["B", 0.8419, 0.5049, 0.782], ["B", 0.3881, 0.0546, 0.9503], ["Y", 0.6852, 0.8412, 0.8208], ["O", 0.1333, 0.6606, 0.9228], ["B", 0.0414, 0.389, 0.8439], ["Y", 0.1581, 0.467, 0.9288], ["O", 0.5393, 0.3784, 0.7321], ["O", 0.7049, 0.0713, 0.9217], ["Y", 0.7966, 0.9894, 0.6688], ["O", 0.4816, 0.0145, 0.9661], ["O", 0.1827, 0.3253, 0.6426], ["O", 0.559, 0.753, 0.7327], ["B", 0.3971, 0.3399, 0.7294], ["B", 0.6726, 0.1438, 0.8324], ["N", 0.3369, 0.1405, 0.963], ["B", 0.8265, 0.1692, 0.9366], ["B", 0.7501, 0.5132, 0.6541], ["N", 0.0943, 0.6775, 0.6869], ["N", 0.7918, 0.6788, 0.727], ["Y", 0.172, 0.8385, 0.8919], ["N", 0.3456, 0.139, 0.6455]]}, "definitions": "The barrier for holes is the channel's valence edge less the insulator's, and that for electrons is the insulator's conduction edge less the channel's. By our own rule, the glass's valence edge passes over one filled level for every 20 anions, which in oxides usually puts it 0.2 to 0.7 eV under the highest, and with nitrogen can put it further. Its conduction edge passes over up to as many empty levels that are spread over fewer than ten atoms.", "run_times": ["r²SCAN and HSE06 on the channel's crystal (8 atoms): 8 s on 16 vCPUs (Intel Xeon).", "melt, quench and vibrations of the glass with PET-MAD, 6 runs (120 atoms): 2,911 to 3,081 s each on 4 vCPUs (AMD EPYC).", "r²SCAN relaxation of the glass in the DFT code, 6 runs (120 atoms): 282 to 682 s each on 16 vCPUs (Intel Xeon).", "levels of the glass in the DFT code, once with HSE06 and twice with dielectric-dependent PBE0, 6 runs (120 atoms): 299 to 639 s each on 16 vCPUs (Intel Xeon).", "melt and quench of the insulator on the channel with PET-MAD, 10 runs (294 atoms): 833 to 1,771 s each on 16 vCPUs (AMD EPYC, Intel Xeon).", "r²SCAN relaxation of the stack in the DFT code, 10 runs (390 atoms): 203 to 531 s each on 16 vCPUs (Intel Xeon)."]}